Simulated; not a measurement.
{"material": "amorphous Sn₄₉Al₄₀In₁₁ oxide", "nominal_atomic_percent": {"Al": 14.57, "In": 4.01, "O": 63.57, "Sn": 17.85}, "how_its_cells_were_made": "The learned potential PET-MAD-S 1.6 cooled 6 melts of about 98 atoms (starting temperature 3300 to 3800 K) at 72 to 85 K/ps, with its pressure corrected to DFT's, to 45% of their starting temperature, and then to 300 K in a few ps. VASP, in r²SCAN+rVV10 without spin, then relaxed each glass's atoms and volume at 0 K. Springs kept the hot anions from pairing. So fast a quench leaves more disorder than a real glass has, and the composition may really crystallise or unmix.", "cell": "Number 2 of 6. One cell's values scatter about the glass's.", "atoms_in_the_cell": {"Al": 14, "In": 4, "O": 61, "Sn": 17}, "structure": {"method": "A learned potential's quench, last relaxed in r²SCAN+rVV10 by our DFT code.", "cubic_cell_side_angstrom": 10.343, "positions_angstrom": {"Al": [[1.69, 1.57, 0.72], [2.64, 2.26, 5.23], [6.1, 6.67, 9.89], [3.51, 6.15, 1.49], [9.49, 1.25, 1.8], [9.08, 7.38, 6.26], [1.57, 4.52, 6.61], [6.61, 5.51, 5.89], [5.27, 8.72, 1.96], [6.75, 6.32, 2.61], [4.11, 1.31, 2.52], [0.0, 2.39, 5.31], [6.46, 1.14, 1.1], [1.3, 6.96, 4.41]], "In": [[2.44, 8.74, 0.14], [1.53, 3.92, 2.78], [4.71, 9.6, 5.17], [2.78, 1.31, 8.09]], "O": [[8.47, 7.41, 2.54], [1.24, 1.29, 4.56], [2.2, 7.73, 8.59], [1.77, 10.28, 1.39], [2.01, 6.32, 6.02], [4.68, 5.6, 0.05], [0.01, 4.9, 7.62], [7.09, 8.16, 9.32], [4.95, 7.4, 8.63], [2.5, 5.87, 3.47], [7.32, 5.36, 9.61], [7.75, 6.51, 6.98], [3.42, 0.04, 3.66], [7.25, 6.1, 4.33], [4.19, 2.76, 8.58], [1.35, 2.15, 9.44], [0.69, 4.03, 4.91], [6.69, 1.94, 6.31], [3.49, 8.64, 6.55], [3.36, 3.96, 5.92], [8.16, 4.28, 5.87], [2.82, 4.48, 1.24], [9.37, 1.63, 6.56], [6.14, 4.58, 7.45], [10.03, 8.33, 0.08], [7.39, 0.46, 4.46], [3.38, 2.0, 1.01], [1.11, 0.1, 7.86], [4.98, 5.72, 2.69], [3.68, 10.03, 9.18], [5.95, 8.66, 3.63], [8.99, 2.79, 3.99], [6.06, 9.66, 6.83], [5.01, 0.04, 1.47], [0.58, 2.3, 1.85], [7.61, 9.98, 1.62], [1.78, 6.71, 0.54], [4.9, 6.24, 5.74], [6.25, 7.39, 1.23], [1.48, 2.62, 6.7], [2.52, 5.14, 8.19], [1.28, 8.73, 5.06], [3.74, 7.95, 1.58], [10.21, 7.64, 7.57], [0.99, 7.92, 2.85], [9.82, 5.51, 10.32], [5.77, 3.89, 4.9], [9.76, 10.32, 3.02], [5.77, 1.9, 2.85], [8.75, 10.17, 8.19], [10.3, 5.25, 2.62], [8.04, 2.14, 1.52], [9.71, 0.69, 0.09], [8.66, 3.06, 9.04], [7.66, 4.8, 2.23], [6.67, 0.42, 9.72], [3.27, 2.85, 3.62], [8.59, 8.88, 5.47], [3.92, 1.36, 6.16], [6.01, 2.89, 0.38], [9.95, 6.56, 4.96]], "Sn": [[1.37, 9.9, 3.4], [8.3, 4.72, 7.88], [8.4, 9.45, 10.1], [4.11, 4.95, 4.28], [3.65, 6.67, 7.3], [9.97, 1.47, 8.54], [10.18, 6.91, 1.48], [8.06, 9.16, 3.45], [9.02, 4.97, 4.12], [0.87, 6.16, 9.03], [7.84, 0.21, 6.45], [5.11, 3.03, 6.82], [5.53, 9.39, 8.74], [7.83, 3.86, 0.5], [7.04, 2.43, 4.27], [4.22, 3.65, 0.06], [1.45, 8.74, 7.01]]}}, "density": {"method": "The volume that VASP's r²SCAN+rVV10 gave after the learned potential's quench.", "known_error": "It was 4% from the measured density (root mean square) in 45 oxide glasses and dense films.", "g_per_cm3": 5.75}, "thermal_conductivity": {"method": "Calculated by the harmonic theory of Allen and Feldman, in r²SCAN+rVV10 without spin, by our plane-wave PAW DFT code. That relaxed the cell's atoms again at its volume, to 0.003 eV/Å, and found its force constants by perturbation theory, at 500 eV and Γ. They were interpolated to 4×4×4 wavevectors, with the long-ranged forces of the Born charges. A mode's diffusivity sums its couplings to the others by the heat flux, and we gave that sum's delta function a Gaussian's standard deviation of 1.4 meV, which is four spacings of the lower half of the modes. The modes have Bose–Einstein statistics, and the structure is frozen at every temperature. Anharmonicity, the long free paths of sound waves, any electrons' heat and a film's interfaces are left out.", "known_error": "It usually reads low, and it failed its check on films. For about 55 bulk oxide glasses at room temperature, it gave a median 0.8 of the measured value, and 0.65 to 1.1 for eight in ten. About a quarter of those were measured as diffusivities, which we multiplied by our own heat capacities. For 19 oxide and nitride films the median was 0.8 too, but that range was 0.5 to 1.6, and it predicted the changes between one laboratory's films no better than assuming none. In–Zn and In–Ga–Zn oxides read 0.45 to 0.75, and no oxide of Hf or Zr could be checked. Other temperatures are nearly unchecked, and the cold values can be much lower still, as Si₃N₄'s was at 100 K.", "at_300_k_w_per_m_k": 0.895, "along_x_y_and_z_at_300_k_w_per_m_k": [0.991, 0.843, 0.852], "by_temperature_w_per_m_k": {"100 K": 0.419, "150 K": 0.595, "200 K": 0.728, "250 K": 0.825, "300 K": 0.895, "400 K": 0.984, "500 K": 1.03, "600 K": 1.06}}, "dielectric_response": {"method": "Perturbation theory in r²SCAN+rVV10 by our DFT code, on a shifted 2×2×2 mesh, with the ions' part from the harmonic modes at Γ. One soft mode can dominate that part in a cell.", "known_error": "These weren't themselves checked against measurements. In 356 oxide cells both constants were a median 2% above those of a method in VASP, whose static constant erred by about 25% against measured oxides. That one was 1.6 to 1.8 times too high for five of nine films with much La or Zr, and only 0.4 to 0.6 of the four highest measured constants, those of Nb₂O₅, SrTa₂O₆, LaLuO₃ and a bismuth borate.", "electronic_dielectric_constant": 3.86, "static_dielectric_constant": 13.8, "mean_born_charges_e": {"Al": 2.97, "In": 3.34, "O": -2.04, "Sn": 4.07}}, "run_times": ["r²SCAN+rVV10 relaxation, perturbation theory with a field and Allen–Feldman sums in our DFT code (96 atoms): 406 s on 16 vCPUs (AMD EPYC)."]}